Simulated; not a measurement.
{"formula": "ScHfZnGa", "space_group": "F-43m", "property": "Bader charges", "method": {"name": "r²SCAN, with Bader's analysis of the density", "program": "our DFT code", "known_error": "In our tests on over 100 crystals, our DFT code's and VASP's mean charges of an element differed by 0.01 e in the median, and by about 0.3 e at most, in perchlorates, where our DFT code's match a calculation with all the electrons."}, "notes": ["A Bader charge is not an oxidation state: in a salt it's usually smaller, and in an alloy it also counts how the atoms share the space.", "Our own script averages the atoms' charges, and gives any maximum of the density on a bond between two like atoms of a non-metal or metalloid to those atoms.", "Electrons between the atoms, as in an electride, count as an atom's unless the density has a maximum there.", "The values leave out spin–orbit coupling."], "values": {"mean_charges_e": {"Sc": 1.39, "Hf": 0.96, "Zn": -1.0, "Ga": -1.36}, "mean_basin_volumes_Å3": {"Sc": 11.6, "Hf": 17.9, "Zn": 19.8, "Ga": 22.8}}, "structure": {"cell": {"a": 6.606}, "sites": [["Sc", "4a", 0, 0, 0], ["Hf", "4b", 0.5, 0.5, 0.5], ["Zn", "4c", 0.25, 0.25, 0.25], ["Ga", "4d", 0.75, 0.75, 0.75]], "relaxed_in": "r²SCAN", "starting_structure": "a calculated one from the Alexandria database"}, "ground_state": {"method": "r²SCAN", "program": "our DFT code", "energy_above_hull_meV_per_atom": 100, "magnetic_order": "none"}, "run_times": {"this_property": ["Our DFT code, r²SCAN single point with Bader charges (4 atoms, 14×14×14 k-mesh): 20 s on 4 vCPUs (Intel Xeon)."]}}